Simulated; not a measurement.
{"formula": "La4SiBiSe2", "space_group": "P2/m", "property": "orbital make-up of the electronic states", "method": {"name": "r²SCAN+rVV10, with Löwdin's projections of the states", "program": "our DFT code", "known_error": "In our tests on 61 crystals, our DFT code and VASP agreed within 0.05 eV on a centre and 1 point on a share nine times in ten, but another choice of orbitals often changes a share by 10 to 60% of itself, and typically moves a centre by 0.1 eV, or by 0.3 for an early metal's d and 0.7 for a metal's p."}, "notes": ["Our DFT code projects the states on free atoms' orbitals, made orthogonal by Löwdin's method, and our own script averages over energy, so counts and shares are approximate.", "A shell's centre is the mean energy of the middle 80% of its filled states, over all its element's atoms, and its marks are the means around their 10% and 90% points. Its count includes its share of the bonds, so a formally empty shell has one too.", "Energies are from the Fermi level, and states are counted down to −12 eV, or −17 for La 5d, Si 3p, Bi 6s, Bi 6p and Se 4p. A shell may have gaps between its marks, so its centre is a mean and needn't be a level. Weight in a distant band can pull a mark far out, and the centre too.", "Densities of states are of both spins, and are converged to about 5%, except beside narrow peaks and in dips. Those at the Fermi level are averaged over about 0.1 eV, so beside a steep edge they take in its tail.", "The rest of the states lies in shells that aren't named, such as most elements' outer s, or in no orbital, as between the atoms. Most metals' empty p shells aren't projected on, so their neighbours' counts and shares take in part of that weight.", "The d shell of La is wide enough to take in part of the neighbours' states, so its weight in the filled states and at the Fermi level can be too high.", "The f shell of La is empty in the free atom, so its count is mixed in from other states, and its weight in the filled states and at the Fermi level depends much on the projection.", "These states are calculated without spin–orbit coupling, which would split Bi 6p and Se 4p."], "structure": {"cell": {"a": 7.617, "b": 4.445, "c": 7.756, "beta": 109.52}, "sites": [["La", "2m", 0.2533, 0, 0.7646], ["La", "2n", 0.2455, 0.5, 0.2371], ["Si", "1a", 0, 0, 0], ["Bi", "1f", 0, 0.5, 0.5], ["Se", "1e", 0.5, 0.5, 0], ["Se", "1g", 0.5, 0, 0.5]], "relaxed_in": "r²SCAN+rVV10", "starting_structure": "a calculated one from the Alexandria database"}, "values": {"filled_shells": {"La 5d": {"electrons_per_atom": 2.0, "centre_eV": -2.61, "lower_mark_eV": null, "upper_mark_eV": -0.7}, "La 4f": {"electrons_per_atom": 0.2, "centre_eV": -1.92, "lower_mark_eV": -4.4, "upper_mark_eV": -0.4}, "Si 3p": {"electrons_per_atom": 3.1, "centre_eV": -1.27, "lower_mark_eV": -2.0, "upper_mark_eV": -0.9}, "Bi 6s": {"electrons_per_atom": 1.5, "centre_eV": -10.68, "lower_mark_eV": -10.8, "upper_mark_eV": -10.6}, "Bi 6p": {"electrons_per_atom": 3.6, "centre_eV": -2.12, "lower_mark_eV": -3.0, "upper_mark_eV": -1.4}, "Se 4p": {"electrons_per_atom": 4.6, "centre_eV": -4.02, "lower_mark_eV": -4.6, "upper_mark_eV": -3.1}}, "states_at_the_fermi_level_per_eV_per_atom": 0.3, "mean_states_per_eV_per_atom_in_ranges_from_the_fermi_level": {"−1.5 to 0 eV": 0.56, "−0.3 to 0 eV": 0.25, "0 to 0.3 eV": 0.42, "0 to 1.5 eV": 0.73}, "shares_at_the_fermi_level_percent": {"La 5d": 72, "La 4f": 11, "Si 3p": 5, "Se 4p": 4, "Bi 6p": 4, "the rest": 4}, "states_at_the_fermi_level_per_eV_per_atom_of_its_element": {"La 5d": 0.44, "La 4f": 0.067, "Si 3p": 0.12, "Bi 6s": 0.001, "Bi 6p": 0.085, "Se 4p": 0.047}}, "ground_state": {"method": "r²SCAN+rVV10", "program": "our DFT code", "energy_above_hull_meV_per_atom": 49, "magnetic_order": "none"}, "notes_on_the_results": {"notes": ["Part of La 5d lies far down, among the s bands, which pull its lower mark down to −7.6 eV, so that isn't given as a value.", "Within 1.5 eV of the Fermi level the density of states, per eV and atom and averaged over about 0.1 eV, is highest (1.49) at the upper end of that range. Within 1.5 eV of the Fermi level it is lowest (0.094) at −0.65 eV."]}, "run_times": {"this_property": ["Our DFT code, r²SCAN+rVV10 single point with density of states (8 atoms, 200 k-points, 1,215-point k-mesh for the density of states): 55 s on 16 vCPUs (AMD EPYC)."]}}